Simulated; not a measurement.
{"formula": "Hf2Ni2P3", "space_group": "C2/m", "property": "orbital make-up of the electronic states", "method": {"name": "r²SCAN, with Löwdin's projections of the states", "program": "our DFT code", "known_error": "In our tests on 61 crystals, our DFT code and VASP agreed within 0.05 eV on a centre and 1 point on a share nine times in ten, but another choice of orbitals often changes a share by 10 to 60% of itself, and typically moves a centre by 0.1 eV, or by 0.3 for an early metal's d and 0.7 for a metal's p."}, "notes": ["Our DFT code projects the states on free atoms' orbitals, made orthogonal by Löwdin's method, and our own script averages over energy, so counts and shares are approximate.", "A shell's centre is the mean energy of the middle 80% of its filled states, over all its element's atoms, and its marks are the means around their 10% and 90% points. Its count includes its share of the bonds, so a formally empty shell has one too.", "Energies are from the Fermi level, and states are counted down to −12 eV, or −17 for Hf 5d and P 3p. A shell may have gaps between its marks, so its centre is a mean and needn't be a level. Weight in a distant band can pull a mark far out, and the centre too.", "Densities of states are of both spins, and are converged to about 5%, except beside narrow peaks and in dips. Those at the Fermi level are averaged over about 0.1 eV, so beside a steep edge they take in its tail.", "The rest of the states lies in shells that aren't named, such as most elements' outer s, or in no orbital, as between the atoms. Most metals' empty p shells aren't projected on, so their neighbours' counts and shares take in part of that weight.", "These states are calculated without spin–orbit coupling, which would split Hf 5d."], "values": {"filled_shells": {"Hf 5d": {"electrons_per_atom": 3.2, "centre_eV": -3.56, "lower_mark_eV": null, "upper_mark_eV": -0.7}, "Ni 3d": {"electrons_per_atom": 8.9, "centre_eV": -2.56, "lower_mark_eV": -4.7, "upper_mark_eV": -1.0}, "P 3p": {"electrons_per_atom": 3.8, "centre_eV": -4.66, "lower_mark_eV": -6.8, "upper_mark_eV": -1.6}}, "states_at_the_fermi_level_per_eV_per_atom": 0.38, "mean_states_per_eV_per_atom_in_ranges_from_the_fermi_level": {"−1.5 to 0 eV": 0.61, "−0.3 to 0 eV": 0.41, "0 to 0.3 eV": 0.37, "0 to 1.5 eV": 0.34}, "shares_at_the_fermi_level_percent": {"Ni 3d": 37, "Hf 5d": 29, "P 3p": 26, "the rest": 7}, "states_at_the_fermi_level_per_eV_per_atom_of_its_element": {"Hf 5d": 0.39, "Ni 3d": 0.49, "P 3p": 0.23}}, "structure": {"cell": {"a": 13.324, "b": 3.621, "c": 10.246, "beta": 123.47}, "sites": [["Hf", "4i", 0.0999, 0, 0.4485], ["Hf", "4i", 0.2397, 0, 0.8473], ["Ni", "4i", 0.0904, 0, 0.1669], ["Ni", "4i", 0.4503, 0, 0.1862], ["P", "4i", 0.1086, 0, 0.9653], ["P", "4i", 0.3353, 0, 0.6823], ["P", "4i", 0.4048, 0, 0.3618]], "relaxed_in": "r²SCAN", "starting_structure": "a calculated one from the Alexandria database"}, "ground_state": {"method": "r²SCAN", "program": "our DFT code", "energy_above_hull_meV_per_atom": 37, "magnetic_order": "none"}, "notes_on_the_results": {"notes": ["Part of Hf 5d lies far down, among the s bands, which pull its lower mark down to −9.5 eV, so that isn't given as a value.", "Within 1.5 eV of the Fermi level the density of states, per eV and atom and averaged over about 0.1 eV, is highest (0.83) at −1.25 eV. Within 1.5 eV of the Fermi level it is lowest (0.19) at +0.35 eV."]}, "run_times": {"this_property": ["Our DFT code, r²SCAN single point with density of states (14 atoms, 10×10×10 k-mesh, 19×19×19 k-mesh for the density of states): 4.2 min on 16 vCPUs (AMD EPYC)."]}}